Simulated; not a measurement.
{"formula": "Co2Pd6Cu", "space_group": "P-6m2", "property": "optical response and colour of a metal", "method": {"name": "r²SCAN", "program": "dft", "known_error": "In our tests on 21 metals, its reflectance near 633 nm missed the measured one by 4 percentage points in the median, but by 19 to 28 in copper, TiN and AuAl₂, and in an earlier test by 38 in VN."}, "notes": ["The spectrum is that of independent particles, without local fields or spin–orbit coupling. The free electrons' damping isn't calculated, but taken as 0.1 eV. The transitions between bands are smeared by 0.1 eV, and their lifetimes, which would smooth peaks and dips, are left out.", "A reflectance is a flat surface's at normal incidence, and the colour is that of its mirror reflection in daylight. They and ε are means over polarisations. The film is free-standing and has that mean ε, and the sunlight is AM1.5G. The sphere is far smaller than the wavelength, and a value for a range is a mean over photon energy.", "These are the figures of the magnetic order that is given, and can change much with that order. The plasma energy and colour can be far off if the moments are false.", "The lowest plasmon is taken as the first energy at which ε₁ rises through zero with an ε₂ under 2, or under 5 if that zero is sharp. The strongest peak of energy loss can lie far higher.", "The remaining notes are on the crystal's structure and ground state.", "r²SCAN puts the magnetic metals Cr, Fe and Co too low in energy beside many of their compounds, so one that has been made can seem unstable, most of all where that element is among its competing phases.", "r²SCAN can give a metal moments that are too large, or that the real one lacks, and can choose the wrong order."], "values": {"unscreened_plasma_energy_of_free_electrons_eV": 5.52, "least_unscreened_plasma_energy_over_polarisations_eV": 2.52, "polarisation_of_plasmon_and_onset": "across c", "lowest_plasmon_eV": 7.96, "interband_onset_eV": null, "reflectance_percent": {"450 nm": 62, "550 nm": 64, "633 nm": 66, "650 nm": 67}, "permittivity_at_633_nm": {"ε1": -11, "ε2": 21}, "interband_ε2": {"0.5 eV": 90, "0.75 eV": 61, "1 eV": 44, "1.25 eV": 35, "1.5 eV": 27, "2 eV": 20, "3 eV": 12, "5 eV": 5.2}, "plasmonic_quality_−ε1/ε2_at_633_nm": 0.52, "colour_CIELAB": {"L*": 84, "a*": 0, "b*": 2, "C*": 2}, "sunlight_absorbed_by_an_opaque_piece_percent": 30, "daylight_through_a_10_nm_film_percent": 21, "width_of_hyperbolic_range_eV": 0.0, "absorption_of_a_small_sphere_in_water_um2_per_um3": {"400 to 700 nm": 15, "700 to 1350 nm": 3.6}, "mean_interband_ε2_from_800_to_2500_nm": 50}, "structure": {"cell": {"a": 2.703, "c": 19.969}, "sites": [["Co", "2g", 0, 0, 0.3284], ["Pd", "2g", 0, 0, 0.1058], ["Pd", "2h", "1/3", "2/3", 0.2245], ["Pd", "2h", "1/3", "2/3", 0.4323], ["Cu", "1c", "1/3", "2/3", 0]], "relaxed_in": "r²SCAN", "starting_structure": "a calculated one from the Alexandria database"}, "ground_state": {"method": "r²SCAN", "program": "dft", "energy_above_hull_meV_per_atom": 74, "magnetic_order": "antiferromagnetic"}, "notes_on_the_results": {"notes": ["The free electrons' plasma energy is 5.52 eV (6.5 across c and 2.5 along c). The plasmon is given for light polarised across c, where the crystal conducts best. With the transitions between bands, the lowest plasmon lies at 7.96 eV, where that polarisation's ε₁ rises through zero and ε₂, with the free electrons' part, is 2.0. By axis, the lowest plasmons are: 7.96 eV across c and none under 8 eV (a zero at 0.14 eV is too damped) along c.", "For light polarised across c, the ε₂ of the transitions between bands is already over 1 at 0.3 eV, the lowest energy that is looked at, so no onset is given. A clear window, in which it stays under 1 just above the plasmon, is looked for only where the plasmon lies under 5 eV.", "At 633 nm, depending on the polarisation, it reflects 67% across c and 64% along c, a contrast of 3 points.", "The absorption of a small sphere of it in water has no strong, clear peak between 0.5 and 5 eV, but rises to 102 μm² per μm³ by 5 eV. The sphere's plasmon needs ε₁ near −3.5 and a small ε₂.", "From 0.3 eV, the lowest energy that is looked at, to 0.59 eV, ε₁ is negative for one polarisation and positive for another. But to count as hyperbolic it has to be larger in size than ε₂ in both, and no such range is 0.05 eV wide. Within that stretch it comes nearest at 0.30 eV, where ε is −400 + 248i across c and 75 + 210i along c."]}, "run_times": {"this_property": ["r²SCAN single point with independent-particle optics (9 atoms, 1,296 k-points, 167 bands, k·p interpolation between the k-points, spin-polarised): 4.6 min on 16 vCPUs (Intel Xeon)."]}}